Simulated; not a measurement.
{"formula": "BiSb3Te6", "space_group": "Cm", "property": "point defect", "of": {"defect": "Te vacancy", "site": ["Te", "2a", 0.7718, 0, 0.5937]}, "method": {"name": "r²SCAN+rVV10 supercell at one k-point, searched from several starting structures in PBEsol, corrected for its size, and set against HSE06's band edges", "program": "VASP 6.6.1, with our DFT code for the band edges and the permittivity, and pydefect 0.10.1 for the correction", "known_error": "Seven anion vacancies' levels were 0.6 eV from measured ones on average; formation energies were 0.5 eV off for Schottky and Frenkel pairs, nearly all in halides, and a like calculation of neutral oxygen vacancies was 0.8 eV off."}, "notes": ["The remaining notes are on the crystal's structure and ground state.", "The ground state's two gaps alone don't show whether spin–orbit coupling has inverted the bands.", "Without spin–orbit coupling, the gap in r²SCAN+rVV10 of a compound of Pb, Bi or Po can be far wider than the real one, as it is in PbTe and Bi₂Te₃.", "With spin–orbit coupling a gap in r²SCAN+rVV10 is usually too narrow, unless the bands are inverted, so it needn't be nearer the real one than the gap without."], "caution": "Some of these results are doubtful; see the notes after them.", "structure": {"cell": {"a": 20.88, "b": 4.313, "c": 7.473, "beta": 96.87}, "sites": [["Bi", "2a", 0, 0, 0], ["Sb", "2a", 0.1931, 0, 0.3981], ["Sb", "2a", 0.4961, 0, 0.5022], ["Sb", "2a", 0.6881, 0, 0.8981], ["Te", "2a", 0.095, 0, 0.6962], ["Te", "2a", 0.2715, 0, 0.0896], ["Te", "2a", 0.4147, 0, 0.7988], ["Te", "2a", 0.5965, 0, 0.2028], ["Te", "2a", 0.7718, 0, 0.5937], ["Te", "2a", 0.9153, 0, 0.3132]], "relaxed_in": "r²SCAN+rVV10", "starting_structure": "a calculated one from the Alexandria database"}, "values": {"host_band_gap_eV": 0.52, "stable_charges": [2, 0], "further_charges_may_be_stable": true, "transition_levels": [{"charges": "+2/0", "above_valence_band_eV": 0.32, "below_conduction_band_eV": 0.2}], "formation_energy_with_fermi_level_at_valence_band_top_eV": {"+2": 1.07, "+1": 1.45, "0": 1.71}, "formation_energy_with_fermi_level_in_mid_gap_eV": 1.58, "growth_for_these_energies": {"favours_the_defect": "most", "chemical_potentials_from_elements_at_0_K_eV": {"Te": -0.22}, "in_equilibrium_with": ["elemental Sb", "solid Bi₂Te₃ from the Materials Project"]}, "opposite_growth": {"chemical_potentials_from_elements_at_0_K_eV": {"Te": 0.0}, "in_equilibrium_with": ["elemental Te"], "adds_to_formation_energy_eV": 0.22}, "capture_of_a_carrier": {"charge_before": 1, "captures": "electron", "zero_phonon_line_eV": 0.26, "relaxation_energy_eV": 0.18, "mean_phonon_energy_meV": 11, "huang_rhys_factor": 16.6, "classical_barrier_to_nonradiative_capture_eV": 0.01, "emission_peak_if_radiative_eV": null, "emission_width_at_300_K_eV": null}}, "ground_state": {"method": "r²SCAN+rVV10", "program": "our DFT code", "energy_above_hull_meV_per_atom": 0, "magnetic_order": "none"}, "notes_on_the_results": {"notes": ["Charges from +2 to 0 were calculated, in a supercell of 50 atoms whose images lie 11.4 Å apart. There, at one mean-value k-point, away from Γ, VASP relaxed nine defect structures with PBEsol, and then, with r²SCAN+rVV10, the best at each charge that the defect held. A relaxation stops, often at its first step in the second functional, once it is predicted to gain under 4 meV more in the first or 8 meV in the second, and that gain is counted. One that runs out of steps may have up to 50 meV left. The size correction (after Kumagai and Oba) uses a static permittivity of 24 to 196 by axis, from our DFT code's perturbation theory with r²SCAN. That functional gives this crystal a direct gap of only 0.38 eV, so the permittivity is a rough one, from a coarse k-mesh that avoids the points of high symmetry. Of three sites it is on the one that is lowest at a charge of +2, by 0.06 and 0.20 eV in PBEsol. Its other charges were started only there, and on another site its levels may differ. Of the six sites that Te has, only three were calculated.", "Aligned by the mean electrostatic potential, HSE06's valence-band top lies 0.12 eV below r²SCAN+rVV10's, and its conduction-band bottom 0.04 eV above r²SCAN+rVV10's, whose gap is 0.35 eV with the supercell's settings. These values leave out spin–orbit coupling, which narrows the ground state's gap by 0.29 eV. Unless it is said below, a deep level stays put while those edges move, so its depth changes by that edge's shift.", "The level (+2/0) takes more than one electron at once, but there the charge +1 lies 0.06 eV higher, so near that a negative U isn't shown.", "At a charge of +2, its 3 nearest Sb (at first 2.99 to 3.03 Å away) move about 0.25 Å outwards. At a charge of 0, its 3 nearest Sb (at first 2.99 to 3.03 Å away) move by up to 0.1 Å outwards and 0.3 Å inwards.", "At a charge of +1 the defect can capture an electron from the conduction-band bottom, which frees 0.26 eV. The atoms then move, by 4.9 amu^½ Å in mass-weighted distance, and give 0.18 eV to phonons, so the emission peaks at 0.08 eV. Of that relaxation, 0.03 eV is the correction for the cell's size, mostly for the ions' polarisation beyond it. The motion and its forces are only those within the cell. By the forces that set off that motion, the phonons' mean energy is 11 meV, and so the Huang–Rhys factor is 17. That makes the band 0.10 eV wide at half its height in the cold, and 0.23 eV at 300 K. The two states' parabolas cross 0.01 eV up, which is the classical barrier to capture without light. Any error in HSE06's gap passes into these energies. This capture is at the level (+1/0), 0.26 eV above the valence-band top and 0.26 eV below the conduction-band bottom. That isn't among the levels above, since the state at a charge of +1 misses being stable by 0.06 eV where it comes nearest. In that state, with one unpaired electron, its 3 nearest Sb (at first 2.99 to 3.03 Å away) move by up to 0.2 Å outwards and 0.1 Å inwards. Stiff modes rule the phonons' mean energy, so the Huang–Rhys factor is a lower bound. By these energies so much of what the capture frees goes to phonons that it would hardly give light, so its peak and width are only for information. In our tests in GaN, this method's emission peaks were 0.15 to 0.9 eV too low.", "No run was made at a negative charge, since the search stops where PBEsol shows no level of the defect's own for more electrons, so such a state isn't ruled out. Not every starting structure settled in the search for a distortion that traps an electron at a charge of +2, so a lower state at a charge of +1 may have been missed.", "A separate search, for the crystal's doping limits, found this defect lower, with a formation energy at the valence-band top of 2.02 eV at a charge of −1, 2.41 eV at −2 and 2.03 eV at −3, though perhaps on another site. So a stable charge or a level may be missing or wrong here."]}, "run_times": {"this_property": ["Our DFT code, r²SCAN single point, 2 runs (10 atoms): 8 s (36 k-points) and 26 s (135 k-points) on 4 vCPUs (AMD EPYC).", "Our DFT code, r²SCAN single point with band energies (10 atoms, 80 k-points, bands at 130 k-points): 25 s on 16 vCPUs (AMD EPYC).", "Our DFT code, r²SCAN single point with band energies, 3 runs (10 atoms): from 19 s (64 k-points, bands at 4 k-points) to 23 s (80 k-points, bands at 5 k-points) on 4 vCPUs (AMD EPYC), summing to 63 s.", "Our DFT code, HSE06 single point with band energies (10 atoms, 64 k-points, bands at 6 k-points): 6.8 min on 16 vCPUs (AMD EPYC).", "Our DFT code, r²SCAN DFPT permittivity and Born charges with their ground state (10 atoms, 25 k-points): 2.1 min on 16 vCPUs (AMD EPYC).", "Our DFT code, r²SCAN DFPT Γ-point phonons with their ground state (10 atoms, 25 k-points): 9.8 min on 16 vCPUs (AMD EPYC).", "pydefect, finite-size charge corrections, 9 runs: 2 to 3 s each on 4 vCPUs, summing to 23 s.", "Its runs, timed or not, include those on the perfect crystal, and any on an element, but not those behind its hull of competing phases."]}}